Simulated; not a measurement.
{"formula": "ScTi5In2", "space_group": "Amm2", "property": "magnetic ordering temperature, exchange couplings and magnons", "method": {"name": "r²SCAN linear response, with a classical Monte Carlo", "program": "The DFT code and UppASD 6.0.2"}, "notes": ["The spins are turned slightly, with all the electrons free to relax, and the energy is mapped on E = −Σ J e·e over pairs of unit vectors, so a positive J favours parallel spins.", "The Curie–Weiss temperature is much rougher than an ordering temperature, and can have the wrong sign where couplings compete.", "A coupling's neighbours are the number of such pairs that an atom of its first site has, on average.", "An element's sites are numbered as they come in the structure.", "The remaining notes are on the crystal's structure and ground state.", "r²SCAN can give a metal moments that are too large, or that the real one lacks, and can choose the wrong order."], "caution": "Some of these results are doubtful; see the notes after them.", "structure": {"cell": {"a": 4.876, "b": 5.913, "c": 10.791}, "sites": [["Sc", "2a", 0, 0, 0], ["Ti", "2b", 0.5, 0, 0.3562], ["Ti", "4d", 0, 0.237, 0.2518], ["Ti", "4e", 0.5, 0.2594, 0.611], ["In", "2a", 0, 0, 0.5122], ["In", "2b", 0.5, 0, 0.8462]], "relaxed_in": "r²SCAN", "starting_structure": "a calculated one from the Open Quantum Materials Database"}, "values": {"curie_temperature_K": 338, "mean_field_temperature_K": 524, "curie_weiss_temperature_K": 410, "model_keeps_the_order": true, "magnon_bandwidth_meV": null, "mean_spins_with_what_they_induce_μB": {"Sc": 0.49, "Ti1": 1.37, "Ti2": 1.53, "Ti3": 1.57}, "chief_couplings": [{"pair": "Ti2–Ti2", "distance_Å": 2.8, "neighbours": 1, "J_meV": 19.2}, {"pair": "Ti3–Ti3", "distance_Å": 2.84, "neighbours": 1, "J_meV": 30.7}, {"pair": "Ti3–Ti3", "distance_Å": 3.07, "neighbours": 1, "J_meV": 29.5}, {"pair": "Ti2–Ti3", "distance_Å": 2.87, "neighbours": 2, "J_meV": 25.4}, {"pair": "Ti2–Ti3", "distance_Å": 4.03, "neighbours": 2, "J_meV": -8.3}, {"pair": "Ti1–Ti3", "distance_Å": 3.0, "neighbours": 2, "J_meV": 2.5}, {"pair": "Ti1–Ti3", "distance_Å": 3.15, "neighbours": 2, "J_meV": 23.4}, {"pair": "Ti1–Ti2", "distance_Å": 3.03, "neighbours": 4, "J_meV": 6.4}, {"pair": "Sc–Ti2", "distance_Å": 3.06, "neighbours": 2, "J_meV": 7.9}, {"pair": "Sc–Ti2", "distance_Å": 3.1, "neighbours": 2, "J_meV": 25.6}, {"pair": "Sc–Ti3", "distance_Å": 3.07, "neighbours": 4, "J_meV": 8.8}]}, "ground_state": {"method": "r²SCAN", "program": "dft", "energy_above_hull_meV_per_atom": 39, "magnetic_order": "ferromagnetic"}, "notes_on_the_results": {"notes": ["In this calculation it is a metal.", "All of one atom's couplings add up to: Sc +103, Ti1 +134, Ti2 +83.4, Ti3 +141 meV. The model fades them out between 12 and 24 Å, and each sum is of the faded ones, though the chief couplings are given whole. Couplings that aren't listed change these sums markedly.", "Cooled in UppASD, the model ends in a spiral with a period of about 70 Å, 0.19 meV per spin below this order. That gain is only 0.3% of the cooled state's energy. In that state the Ti2–Ti3 pairs at 2.87 Å that are parallel in this order have a mean cosine of +0.83, and the Ti2–Ti3 pairs at 7.33 Å that are parallel in this order have a mean cosine of +0.48. That is so near to this order that it counts as the same. But the DFT code, with all the couplings that its k-mesh gives and none faded out, warned that the order is unstable. So it is doubtful that the order holds, though the model keeps it.", "Couplings that oppose this order cancel 50% of those that favour it. The Monte Carlo's figure is sensitive to errors in that share.", "Since this order isn't stable in the model, it has no magnons.", "The response is on a k-mesh of 720 points, with a smearing of 0.1 eV.", "A metal's distant couplings converge slowly. In our test on 142 metals of up to 16 atoms, by the force theorem, a k-mesh 1.5 times as fine, with the couplings faded out by 36 Å, changed the mean-field temperature by a median 1%. It changed those stiffnesses and magnon speeds that we would give as values by a median 3%, and one in ten by over 14%, and it reversed the order's stability against small turns in 9 of the metals.", "The remaining notes are on the crystal's structure and ground state.", "The search of magnetic orders also led to another form, with space group Pm and 19.34 Å³ per atom, which is 8 meV per atom lower, and which the energy above the hull doesn't count."]}, "run_times": {"this_property": ["r²SCAN single point (8 atoms, 96 k-points, spin-polarised, light settings): 21 s on 4 vCPUs (Intel Xeon).", "r²SCAN single point with exchange couplings (8 atoms, 720 k-points, spin-polarised): 13 min on 60 vCPUs (Intel Xeon).", "UppASD, classical Heisenberg Monte Carlo temperature scan with the model's ground state (6 spins and 6,754 couplings per cell, supercells of some thousands of spins): 20 min on 4 vCPUs (AMD EPYC).", "Together these used 14 vCPU-hours."]}}